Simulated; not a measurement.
{"formula": "C5H6AgClN2O4", "space_group": "P-1", "property": "point defect", "of": {"defect": "H vacancy", "site": ["H", "2i", 0.3776, 0.2522, 0.0896]}, "method": {"name": "r²SCAN+rVV10 supercell at one k-point, searched from several starting structures in PBEsol, corrected for its size, and set against HSE06's band edges", "program": "VASP 6.6.1, with our DFT code for the band edges and the permittivity, and pydefect 0.10.1 for the correction"}, "notes": ["The remaining notes are on the crystal's structure and ground state.", "r²SCAN+rVV10 puts Cu's and Ag's filled d levels too high, so such a compound's gap is typically 0.6 to 1.1 eV too narrow, and can close."], "caution": "Some of these results are doubtful; see the notes after them.", "values": {"stable_charges": null, "transition_levels": null, "formation_energy_with_fermi_level_at_valence_band_top_eV": null, "formation_energy_with_fermi_level_in_mid_gap_eV": null}, "structure": {"cell": {"a": 4.991, "b": 8.864, "c": 9.461, "alpha": 93.17, "beta": 97.54, "gamma": 100.96}, "sites": [["Ag", "1a", 0, 0, 0], ["Ag", "1h", 0.5, 0.5, 0.5], ["C", "2i", 0.0312, 0.1967, 0.3619], ["C", "2i", 0.0272, 0.3895, 0.1942], ["C", "2i", 0.1155, 0.2567, 0.2377], ["C", "2i", 0.1439, 0.5467, 0.7275], ["C", "2i", 0.1398, 0.7321, 0.5659], ["O", "2i", 0.1664, 0.7992, 0.1898], ["O", "2i", 0.3991, 0.056, 0.8424], ["O", "2i", 0.4267, 0.2395, 0.6691], ["O", "2i", 0.4832, 0.6763, 0.084], ["N", "2i", 0.2306, 0.6064, 0.6098], ["N", "2i", 0.274, 0.1843, 0.1565], ["H", "2i", 0.0967, 0.0949, 0.4009], ["H", "2i", 0.0925, 0.4423, 0.1006], ["H", "2i", 0.2147, 0.4438, 0.759], ["H", "2i", 0.2071, 0.7751, 0.4688], ["H", "2i", 0.3776, 0.2522, 0.0896], ["H", "2i", 0.397, 0.1205, 0.2098], ["Cl", "2i", 0.4557, 0.7942, 0.1911]], "relaxed_in": "r²SCAN+rVV10", "starting_structure": "a measured one from the Crystallography Open Database"}, "ground_state": {"method": "r²SCAN+rVV10", "program": "our DFT code", "energy_above_hull_meV_per_atom": 631, "magnetic_order": "none"}, "notes_on_the_results": {"notes": ["Charges from +3 to −1 were calculated, in a supercell of 114 atoms whose images lie 11.0 Å apart. There, at one mean-value k-point, away from Γ, VASP relaxed ten defect structures with PBEsol, and then, with r²SCAN+rVV10, the best at each charge that the defect held. A relaxation stops, often at its first step in the second functional, once it is predicted to gain under 4 meV more in the first or 8 meV in the second, and that gain is counted. One that runs out of steps may have up to 50 meV left. The size correction (after Kumagai and Oba) uses a static permittivity of 4.3 to 6.0 by axis. Of three sites it is on the one that is lowest at a charge of +1, by 1.12 and 1.14 eV in PBEsol. Its other charges were started only there, and on another site its levels may differ. Of the six sites that H has, only three were calculated.", "The band edges are HSE06's, by our DFT code, 4.1 eV apart. Aligned by the mean electrostatic potential, HSE06's valence-band top lies 0.63 eV below r²SCAN+rVV10's, and its conduction-band bottom 0.43 eV above r²SCAN+rVV10's, whose gap is 3.01 eV with the supercell's settings. Unless it is said below, a deep level stays put while those edges move, so its depth changes by that edge's shift.", "The defect's levels aren't settled, since at a charge of +2 a run didn't finish or didn't settle.", "The study goes on without counting those runs of the defect, so none of the numbers below is settled. That leaves no calculated state at a charge of +2, though one there may be stable. It may lie far lower, so any formation energy below may be far too high, and any charge beyond those that were calculated is a guess. As the Fermi level rises through the gap, the defect's charge goes from 0 to −1. (0/−1) lies 1.80 eV above the valence-band top and 2.27 eV below the conduction-band bottom: its hole traps itself on and around one N (one with 1 Ag, 1 C and 1 H neighbours). That comes from the closed shell's own orbital, counted from the band edge, which avoids the self-interaction that spreads such a carrier. This level moves with that edge, so HSE06's shift is no part of its depth. In our tests a carrier that spreads this far over its neighbours came out 0.2 to 0.3 eV too deep in a cell of the usual size.", "At a charge of −1, its nearest N (at first 1.02 Å away) moves about 0.4 Å outwards. At a charge of 0 the defect has the trapped hole. 39% of its orbital is on one N, with 19% on one Ag, 12% on another N and 18% in all on two C nearby. The first N's bond to H, of 1.02 Å, hardly changes, its bond to C, of 1.33 Å, lengthens by 0.01 Å, and its bond to Ag, of 2.11 Å, shortens by 0.03 Å. The N moves 0.21 Å relative to those neighbours.", "Formation energy, not settled: 0.95 eV with the Fermi level in mid-gap (1.18 eV at the valence-band top and −1.09 eV at the conduction-band bottom), with a chemical potential, counted from the element at 0 K, of −0.66 eV for H, in equilibrium with elemental C, solid CO₂ from the Materials Project, solid C₃H₃O₃N₃ from the Materials Project and solid NH₄HCO₃ from the Materials Project. By these energies the crystal can't form from Cl₂, H₂, N₂ and O₂ at 1000 K and 1 bar (−1.20 eV for Cl, −0.71 eV for H, −1.03 eV for N and −1.10 eV for O), so, of the growths that its competing phases allow, the one that needs the least of those gases is taken, whether or not it is the best. Where the energy is below zero, the defect would form until it had moved the Fermi level. These energies put the crystal 631 meV per atom above its competing phases of other formulas, so it is taken as level with them, which narrows the chemical potentials' range or fixes them.", "At a charge of 0 the defect can capture an electron from the conduction-band bottom, which frees 2.27 eV. Its luminescence isn't settled, since its levels aren't, so these numbers are only for information. The atoms then move, by 3.6 amu^½ Å in mass-weighted distance, and give 0.40 eV to phonons, so the emission peaks at 1.87 eV. Of that relaxation, 0.21 eV is the correction for the cell's size, mostly for the ions' polarisation beyond it. The motion and its forces are only those within the cell. By the forces that set off that motion, the phonons' mean energy is 100 meV, and so the Huang–Rhys factor is 4.0. That makes the band 0.47 eV wide at half its height in the cold, and 0.48 eV at 300 K. The two states' parabolas cross 2.2 eV up, which is the classical barrier to capture without light. Any error in HSE06's gap passes into these energies.", "At a charge of +2 at least one starting structure didn't settle, or rearranged the whole cell, and is left out."], "on_the_method": {"known_error": "This sort of defect wasn't checked systematically, but donors' levels deeper than 0.1 eV were 0.4 eV from measured ones on average, and anion vacancies' 0.6 eV; formation energies were 0.5 eV off for Schottky and Frenkel pairs, nearly all in halides, and a like calculation of neutral oxygen vacancies was 0.8 eV off."}}, "run_times": {"this_property": ["Our DFT code, r²SCAN single point, 2 runs (38 atoms): 8 s (30 k-points) and 16 s (108 k-points) on 16 vCPUs (AMD EPYC).", "Our DFT code, r²SCAN single point with band energies, 3 runs (38 atoms, 30 k-points): from 12 s (bands at 60 k-points) to 26 s (bands at 101 k-points) on 16 vCPUs (AMD EPYC), summing to 52 s.", "Our DFT code, HSE06 single point with band energies (38 atoms, 16 k-points, bands at 2 k-points): 1.9 min on 16 vCPUs (AMD EPYC).", "Our DFT code, r²SCAN single point with band energies (38 atoms, 48 k-points, bands at 4 k-points): 14 s on 16 vCPUs (AMD EPYC).", "Our DFT code, r²SCAN DFPT Γ-point phonons, permittivity and Born charges with their ground state (38 atoms, 30 k-points, further k-points of its own for the field's response): 82 s on 16 vCPUs (AMD EPYC).", "pydefect, finite-size charge corrections, 32 runs: 3 to 10 s each on 4 vCPUs, summing to 2.5 min.", "Its runs, timed or not, include those on the perfect crystal, and any on an element, but not those behind its hull of competing phases."]}}